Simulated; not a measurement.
{"formula": "Ba2SrWO6", "space_group": "C2/m", "property": "point defect", "of": {"defect": "O vacancy", "site": ["O", "8j", 0.0404, 0.2749, 0.3233]}, "method": {"name": "HSE06 supercell at one k-point, with the atoms held where r²SCAN left them after a search in PBEsol, and corrected for its size", "program": "VASP 6.6.1, with our DFT code for the band gap and the permittivities, and pydefect 0.10.1 for the correction", "known_error": "Seven anion vacancies' levels were 0.5 eV from measured ones on average."}, "notes": ["In such a compound of W, HSE06's gap may be too wide as well as too narrow, and the levels' depths err with it.", "The remaining notes are on the crystal's structure and ground state.", "In a wide-gap oxide of Ti, V, Nb, Ta, Mo or W, the gap in r²SCAN is typically 0 to 15% below the measured edge of absorption, by our tests."], "caution": "Some of these results are doubtful; see the notes after them.", "values": {"host_band_gap_eV": 4.3, "stable_charges": null, "transition_levels": [{"charges": "+2/+1", "above_valence_band_eV": null, "below_conduction_band_eV": null}, {"charges": "+1/0", "above_valence_band_eV": null, "below_conduction_band_eV": null}]}, "structure": {"cell": {"a": 10.444, "b": 6.036, "c": 6.138, "beta": 125.03}, "sites": [["Ba", "4i", 0.2477, 0, 0.7409], ["Sr", "2a", 0, 0, 0], ["W", "2d", 0, 0.5, 0.5], ["O", "4i", 0.2815, 0, 0.2089], ["O", "8j", 0.0404, 0.2749, 0.3233]], "relaxed_in": "r²SCAN", "starting_structure": "a calculated one from the Materials Project"}, "ground_state": {"method": "r²SCAN", "program": "our DFT code", "energy_above_hull_meV_per_atom": 0, "magnetic_order": "none"}, "notes_on_the_results": {"notes": ["Charges from +2 to 0 were calculated, in a supercell of 60 atoms whose images lie 10.4 Å apart. There, at one mean-value k-point, away from Γ, VASP relaxed six defect structures with PBEsol, and then, with r²SCAN, the best at each charge that the defect held. A relaxation stops, often at its first step in the second functional, once it is predicted to gain under 4 meV more in the first or 8 meV in the second, and that gain is counted. One that runs out of steps may have up to 50 meV left. The size correction (after Kumagai and Oba) uses a static permittivity of 19 to 31 by axis. Of two sites it is on the one that is lowest at a charge of +2, by 0.06 eV in PBEsol. Its other charges were started only there, and on another site its levels may differ.", "VASP then ran HSE06 on four of the defect's structures and on the perfect cell, with the atoms held. Those are the states that were stable in r²SCAN or might become so, and the hybrid hasn't tested any other charge. The valence-band top is the perfect cell's highest level, moved by r²SCAN's step from its k-point to the true top, and the gap of 4.3 eV is HSE06's by our DFT code. These values leave out spin–orbit coupling, which narrows the ground state's gap by 0.02 eV.", "As the Fermi level rises through the gap, the defect's charge seems to go from +2 to +1, then 0. (+2/+1) isn't settled: at a charge of +1, the study in r²SCAN, with self-interaction taken out, traps its electron, and the hybrid binds it less than that study does, and by under 0.6 eV if at all, on a structure from that study. Whatever that state's energy, the charges +2 and 0 cross 3.95 eV above the valence-band top and 0.34 eV below the conduction-band bottom. (+1/0) isn't settled: at a charge of +1, the study in r²SCAN, with self-interaction taken out, traps its electron, and the hybrid binds it less than that study does, and by under 0.6 eV if at all, on a structure from that study. The charge of 0 may not be stable at all, since the state at a charge of +1 may lie lower. No negative state was found to be stable in the gap.", "Counting from the valence-band top, the study from r²SCAN's energies, in the same gap, has (+2/+1) at 3.43 eV; (+1/0) not settled. That study's energy at a charge of +1 isn't plain r²SCAN's, whose self-interaction tends to spread a carrier. The trapped electron's energy is taken from its orbital, as calculated in the same structure without that carrier.", "At a charge of +2, its nearest W (at first 1.93 Å away) moves about 0.05 Å outwards. At a charge of 0, its nearest W (at first 1.93 Å away) moves by under 0.05 Å on average.", "With self-interaction taken out, the study in r²SCAN traps an electron 0.86 eV from the conduction-band bottom, at a charge of +1. Methods can differ by half an eV or more on such a carrier, even on one structure.", "No run was made at a negative charge, since the search stops where PBEsol shows no level of the defect's own for more electrons, so such a state isn't ruled out.", "These further numbers aren't settled. A state at a charge of +1 isn't counted, since a carrier is bound less than in r²SCAN with its self-interaction taken out. If it is counted, then by HSE06's own states, at +2, +1 and 0, (+2/+1) lies 0.53 eV below the conduction-band bottom, and (+1/0) lies 0.16 eV below the conduction-band bottom."]}, "run_times": {"this_property": ["Our DFT code, r²SCAN single point (10 atoms, 4×4×4 k-mesh): 9 s on 4 vCPUs (AMD EPYC).", "Our DFT code, HSE06 single point with band energies (10 atoms, 3×3×3 k-mesh, bands at 5 k-points): 32 s on 16 vCPUs (AMD EPYC).", "Our DFT code, r²SCAN single point with band energies (10 atoms, 5×5×5 k-mesh, bands at 4 k-points): 13 s on 4 vCPUs (AMD EPYC).", "Our DFT code, r²SCAN DFPT Γ-point phonons, permittivity and Born charges with their ground state (10 atoms, 4×4×4 k-mesh, further k-points of its own for the field's response): 24 s on 16 vCPUs (AMD EPYC).", "pydefect, finite-size charge corrections, 13 runs: 2 to 4 s each on 4 vCPUs, summing to 31 s.", "Its runs, timed or not, include those on the perfect crystal, and the semilocal search for the defect's structures."]}}